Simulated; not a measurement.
{"material": "amorphous TiO₂", "defect": "Sb in place of Ti", "method": "These results are calculated by density functional theory, in the hybrid HSE06 unless a key names another functional. The film is modelled by 6 periodic cells, with no surface, which were chosen from 8 for a low energy and a wide gap. First the learned potential PET-MAD-S 1.6 quenched them from the melt at about 50 K/ps, with springs to keep hot anions from pairing. r²SCAN then aged each by keeping whichever of over 100 local disturbances lowered it, and r²SCAN+rVV10 relaxed it to zero stress. Plain r²SCAN then relaxed its atoms once more. Each site is a random Ti atom of a cell. The film only relaxes about the defect, and isn't melted or annealed with it, so an impurity that was there during growth may be bonded otherwise. Our plane-wave PAW DFT code relaxed each charge at fixed volume and spin, first in r²SCAN (500 eV) from distorted starts and from the neighbouring charges' structures, and then in HSE06 (450 eV) from the best of those, at Γ. Spin–orbit coupling and zero-point motion are left out. Charged cells have Kumagai and Oba's correction, and vertical levels that of Gake et al., both in our own code, with the film's dielectric constants from perturbation theory in r²SCAN, at Γ in one to three of its cells.", "known_error": "In our tests, mostly on vacancies, H and main-group guests in oxides and nitrides, a site's thermodynamic level in HSE06 moved by 0.05 eV in VASP at the same structures (root mean square), by 0.2 in a cell four times as large, and by 0.2 with 60% more starts, which moved a mean of six sites by 0.1. Most hardly moved, and a few by 1 eV or more. Those starts moved HSE06's vertical levels by 0.4 eV, and formation energies in both HSE06 and r²SCAN by 0.2, apart from two sites in Si₃N₄. Where we compared them, HSE06's gaps of such cells lay from about 1.5 eV under measured ones (SiO₂ and AlN) to about 1 over (Nb₂O₅), so whether a level near an edge is in a real film's gap isn't settled.", "check_against_measurements": "In HSE06, eleven vertical levels in amorphous oxides were 0.9 eV from measured absorption, photoemission and detrapping energies (root mean square), which misses our bar of 0.6, though an absorption also has the attraction that these leave out. The error in a change was 1.2 eV, against 2.1 for predicting none. HSE06's thermodynamic levels in two silicate glasses failed against redox potentials in melts: under 80% of pairs were in order, and changes were worse than predicting none. A melt compensates each charge and these cells don't, and the errors follow the defect's charge, by about 1 eV for each unit.", "definitions": "A level is the Fermi level at which two relaxed charges are equal in energy, whatever barrier lies between them. A vertical level keeps the atoms of its first charge, and has no attraction between electron and hole. Each method's edges are its own highest filled and lowest empty levels of the same cell with nothing added. They can be tail states, and they and the film's own traps can lie on the miscoordinated atoms that a fast quench leaves. U is the level at which a charge gains an electron less that at which it loses one. It is given only at sites where every carrier is on or beside the defect, and the spin on the Sb changes in both steps with no bond between anions made or broken, so its mean needn't be the difference of the mean levels. A carrier counts as spread if under about half of it lies in a sphere of 15 atoms' volume. So small a cell can't hold a shallow, hydrogen-like state. A state with no unpaired electron is spin-restricted. Each method has its own state of each charge, which is the lowest that it found, except that one with a spread carrier has to be 0.7 eV lower to count, and one with a carrier trapped elsewhere 0.5 eV. Charges that weren't tried can be lower, as the film itself can trap further carriers. A bond is any contact within 0.45 Å of the covalent radii's sum that no third atom bridges at over 80°. Formation energies have the Fermi level at the method's own valence edge, and exchange atoms with rhombohedral Sb and ω-Ti. They leave out what the glass itself gained, where undoing the defect shows a gain. If the Sb held all the change, its formal valence would be the charge plus 4. An atom's spin or share is that in its Voronoi cell.", "charges_tried": ["+1", "0", "−1"], "site": "6 of 6", "place_angstrom": [7.84, 5.87, 4.22], "bonds_of_the_Ti_that_was_there_in_r2scan": "O at 1.76, O at 1.88, O at 1.91, O at 2.04, O at 2.10, O at 2.22 Å", "the_host_cells_atoms_by_number_of_bonds_in_r2scan": {"O": {"2": 15, "3": 45, "4": 12}, "Ti": {"5": 8, "6": 23, "7": 5}}, "structure_before_relaxing_made_from_the_r2scan_host": {"lattice_angstrom": [[10.582, -0.169, -0.152], [-0.168, 10.951, 0.12], [-0.153, 0.122, 10.548]], "positions_angstrom": {"O1": [-0.01, 3.15, 8.22], "O2": [9.37, 5.27, 8.88], "O3": [4.66, -0.02, 1.69], "O4": [3.52, 3.83, 6.7], "O5": [1.16, 2.45, 2.52], "O6": [7.96, 3.39, 7.78], "O7": [9.93, 7.89, 6.51], "O8": [0.43, 7.26, 8.75], "O9": [1.83, 9.92, 9.15], "O10": [1.32, 9.81, 6.56], "O11": [4.61, 10.17, 10.16], "O12": [5.74, 5.97, 4.16], "O13": [5.62, 3.78, 8.56], "O14": [8.03, 3.57, 0.27], "O15": [0.67, 0.61, 4.63], "O16": [9.16, 1.46, 3.09], "O17": [7.42, 1.65, 5.21], "O18": [1.47, 5.74, 0.22], "O19": [4.72, 2.76, 0.78], "O20": [10.18, -0.33, 0.87], "O21": [1.76, 2.77, 5.14], "O22": [5.36, 8.09, 8.54], "O23": [0.26, 4.29, 3.61], "O24": [9.64, 9.71, 8.53], "O25": [5.68, 10.99, 4.35], "O26": [4.63, 3.5, 3.89], "O27": [6.1, 4.71, 1.46], "O28": [6.47, 1.17, 0.17], "O29": [2.71, 4.11, 1.88], "O30": [10.23, 8.82, 3.35], "O31": [8.55, 1.42, 9.38], "O32": [7.33, 10.29, 2.22], "O33": [3.77, 10.02, 7.43], "O34": [6.11, 7.77, 0.71], "O35": [7.59, 6.44, 2.45], "O36": [2.42, 8.8, 2.45], "O37": [0.41, 1.0, 9.59], "O38": [1.6, 11.02, 2.26], "O39": [7.51, 7.66, 5.13], "O40": [1.88, 4.78, 8.23], "O41": [8.64, 7.13, 0.03], "O42": [3.81, 5.35, 9.89], "O43": [2.73, 7.62, 7.74], "O44": [9.64, 6.5, 4.27], "O45": [8.19, 5.31, 6.35], "O46": [0.36, 5.3, 6.32], "O47": [4.0, 1.53, 8.75], "O48": [7.36, 9.68, 10.12], "O49": [9.75, 5.23, 1.09], "O50": [1.84, 1.57, 7.21], "O51": [6.51, 9.68, 6.74], "O52": [2.88, 5.04, 4.55], "O53": [3.11, 10.13, 4.9], "O54": [6.7, 5.86, 9.69], "O55": [5.56, 5.92, 6.8], "O56": [6.58, 1.99, 2.82], "O57": [8.51, 10.13, 4.84], "O58": [3.34, 1.38, 3.77], "O59": [4.65, 8.32, 5.73], "O60": [1.79, 7.45, 5.09], "O61": [7.66, 7.31, 7.89], "O62": [5.93, 3.48, 5.94], "O63": [0.57, 8.12, 0.8], "O64": [5.29, 8.68, 2.81], "O65": [2.96, 7.82, 10.3], "O66": [0.15, 3.09, 0.41], "O67": [2.66, 1.29, 0.13], "O68": [7.97, 4.11, 4.16], "O69": [9.87, 2.75, 5.64], "O70": [4.68, 1.25, 6.09], "O71": [1.31, 6.26, 2.64], "O72": [4.0, 6.35, 1.9], "Ti73": [6.78, 5.05, 8.0], "Ti74": [7.83, 5.43, 0.76], "Ti75": [2.17, 0.76, 5.47], "Ti76": [6.95, 7.91, 9.56], "Ti77": [10.16, 6.58, 10.28], "Ti78": [2.37, 7.3, 1.41], "Ti79": [5.65, 1.98, 4.56], "Ti80": [6.58, 2.72, 1.18], "Ti81": [0.74, 4.36, 1.75], "Ti82": [4.63, 4.91, 5.28], "Ti83": [11.09, 9.3, 1.92], "Ti84": [0.95, 1.36, 0.87], "Ti85": [4.27, 4.63, 0.94], "Ti86": [-0.04, 2.32, 4.13], "Ti87": [3.79, 9.01, 8.99], "Ti88": [0.86, 6.01, 4.39], "Ti89": [5.02, 10.27, 5.98], "Ti90": [7.78, 0.33, 3.63], "Ti91": [4.69, 2.73, 7.41], "Ti92": [8.13, 3.26, 5.85], "Ti93": [9.2, 3.14, 9.23], "Ti94": [3.24, 10.59, 3.04], "Ti95": [9.7, 6.07, 7.18], "Ti96": [6.29, 7.83, 6.63], "Ti97": [2.78, 3.29, 3.62], "Ti98": [9.21, 8.47, 4.88], "Ti99": [4.68, 1.02, -0.04], "Ti100": [2.35, 6.23, 9.11], "Ti101": [1.21, 3.59, 6.98], "Ti102": [0.48, 9.05, 8.02], "Ti103": [9.09, -0.21, 9.76], "Ti104": [2.06, 0.79, 8.9], "Ti105": [2.75, 8.54, 6.1], "Ti106": [5.65, 6.99, 2.47], "Ti107": [5.99, 9.63, 1.24], "Sb108": [7.84, 5.87, 4.22]}}, "gap_in_hse06_ev": 4.19, "gap_in_r2scan_ev": 2.93, "levels": [{"charges": "+1/0", "above_valence_edge_in_hse06_ev": 3.33, "below_conduction_edge_in_hse06_ev": 0.85, "above_valence_edge_in_r2scan_ev": 3.13, "notes_on_hse06": ["Here a carrier lies mainly on the film's atoms beyond the defect's first neighbours at charge 0, in a trap that the film has anyway or that the defect made."]}, {"charges": "0/−1", "above_valence_edge_in_hse06_ev": 3.28, "below_conduction_edge_in_hse06_ev": 0.9, "above_valence_edge_in_r2scan_ev": 1.79, "notes_on_hse06": ["Here a carrier lies mainly on the film's atoms beyond the defect's first neighbours at charge 0, in a trap that the film has anyway or that the defect made."]}, {"charges": "+1/−1", "above_valence_edge_in_hse06_ev": 3.31, "below_conduction_edge_in_hse06_ev": 0.88, "above_valence_edge_in_r2scan_ev": 2.46}], "vertical_levels": [{"from_charge": "−1", "to_charge": "0", "above_valence_edge_in_hse06_ev": 0.98, "below_conduction_edge_in_hse06_ev": 3.21}], "states_in_hse06": [{"charge": "+1", "unpaired_electrons": 0, "lowest_of_the_charges_tried_at_fermi_levels": "below 3.31 eV", "formation_energy_in_r2scan_ev": 3.81, "correction_included_in_hse06_ev": 0.11, "bonds_of_the_added_Sb": "O at 1.88, O at 1.97, O at 1.97, O at 1.98, O at 2.04, O at 2.09 Å", "unpaired_electrons_tried_in_either_method": [0], "starts": {"HSE06": 2, "r²SCAN": 7}, "largest_force_ev_per_angstrom": 0.02}, {"charge": "0", "unpaired_electrons": 1, "carriers": "some trapped elsewhere in the film", "formation_energy_in_r2scan_ev": 6.94, "bonds_of_the_added_Sb": "O at 1.88, O at 1.97, O at 1.98, O at 1.98, O at 2.04, O at 2.04 Å", "atoms_with_most_spin": [{"atom": "Ti95", "spin": 0.89, "from_the_added_atom_angstrom": 3.5, "bonds": "O at 1.94, O at 2.00, O at 2.07, O at 2.18, O at 2.19, O at 2.31 Å"}], "other_minima": [{"uncorrected_energy_over_this_in_hse06_ev": 0.8, "unpaired_electrons": 1, "carriers": "on or beside the defect"}], "unpaired_electrons_tried_in_either_method": [1], "starts": {"HSE06": 2, "r²SCAN": 11}, "largest_force_ev_per_angstrom": 0.035, "relaxed_positions_of_atoms_that_moved_over_0.15_angstrom": {"O45": [8.07, 5.27, 6.27], "O46": [0.45, 5.24, 6.22], "Ti95": [9.62, 6.2, 7.28], "Ti101": [1.25, 3.72, 6.92]}}, {"charge": "−1", "unpaired_electrons": 0, "carriers": "on or beside the defect", "lowest_of_the_charges_tried_at_fermi_levels": "above 3.31 eV", "formation_energy_in_r2scan_ev": 8.73, "correction_included_in_hse06_ev": -0.09, "bonds_of_the_added_Sb": "O at 1.98, O at 2.09, O at 2.12, O at 2.19, O at 2.46 Å", "other_minima": [{"uncorrected_energy_over_this_in_hse06_ev": 0.48, "unpaired_electrons": 2, "carriers": "some away from the defect"}, {"uncorrected_energy_over_this_in_hse06_ev": 1.49, "unpaired_electrons": 0, "carriers": "some spread over the cell"}], "unpaired_electrons_tried_in_either_method": [0, 2], "starts": {"HSE06": 3, "r²SCAN": 29}, "largest_force_ev_per_angstrom": 0.037, "relaxed_positions_of_atoms_that_moved_over_0.15_angstrom": {"O1": [0.1, 3.19, 8.32], "O4": [3.16, 3.72, 7.08], "O7": [10.02, 7.67, 6.56], "O8": [0.36, 7.38, 8.9], "O12": [5.27, 6.31, 3.97], "O13": [5.64, 3.91, 8.36], "O17": [7.27, 1.51, 5.26], "O19": [4.8, 2.77, 0.61], "O20": [10.29, -0.4, 0.98], "O21": [1.6, 2.77, 5.14], "O23": [0.37, 4.28, 3.49], "O25": [5.43, 10.92, 4.26], "O26": [4.62, 3.67, 3.64], "O28": [6.47, 1.04, 0.25], "O30": [10.41, 8.81, 3.52], "O34": [6.05, 8.0, 0.61], "O35": [7.41, 6.51, 2.28], "O36": [2.56, 8.68, 2.5], "O38": [1.82, 10.93, 2.28], "O40": [1.32, 5.28, 8.04], "O42": [3.62, 5.21, 9.75], "O45": [8.46, 5.23, 6.5], "O46": [0.35, 4.96, 6.02], "O50": [1.74, 1.45, 7.2], "O55": [5.76, 5.91, 6.6], "O58": [3.47, 1.61, 4.03], "O62": [5.67, 3.49, 5.76], "O63": [0.6, 8.11, 0.95], "O64": [5.15, 8.84, 2.7], "O68": [8.75, 3.59, 4.41], "O69": [9.88, 2.07, 5.93], "O70": [4.81, 1.27, 6.22], "O72": [4.07, 6.34, 1.63], "Ti73": [6.94, 5.14, 7.95], "Ti75": [2.04, 0.72, 5.38], "Ti77": [10.13, 6.67, 10.42], "Ti79": [5.39, 2.04, 4.46], "Ti82": [4.67, 5.02, 5.02], "Ti83": [11.24, 9.32, 2.08], "Ti84": [1.12, 1.22, 1.06], "Ti86": [-0.23, 2.51, 4.21], "Ti92": [8.31, 2.83, 6.04], "Ti94": [3.83, 10.11, 3.1], "Ti95": [10.15, 5.85, 7.36], "Ti103": [9.24, -0.17, 9.81], "Ti106": [5.66, 7.08, 2.33], "Ti107": [6.13, 9.89, 1.07], "Sb108": [7.98, 5.57, 4.49]}}]}